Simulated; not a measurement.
{"formula": "RbNaTiBr6", "space_group": "P312", "property": "orbital make-up of the electronic states", "method": {"name": "r²SCAN+rVV10, with Löwdin's projections of the states", "program": "our DFT code", "known_error": "In our tests on 61 crystals, our DFT code and VASP agreed within 0.05 eV on a centre and 1 point on a share nine times in ten, but another choice of orbitals often changes a share by 10 to 60% of itself, and typically moves a centre by 0.1 eV, or by 0.3 for an early metal's d and 0.7 for a metal's p."}, "notes": ["Our DFT code projects the states on free atoms' orbitals, made orthogonal by Löwdin's method, and our own script averages over energy, so counts and shares are approximate.", "A shell's centre is the mean energy of the middle 80% of its filled states, over all its element's atoms, and its marks are the means around their 10% and 90% points. Its count includes its share of the bonds, so a formally empty shell has one too.", "Energies are from the valence-band top, and states are counted down to −17 eV. A shell may have gaps between its marks, so its centre is a mean and needn't be a level. Weight in a distant band can pull a mark far out, and the centre too.", "The shares of the highest filled and the lowest empty state are means over any states that are degenerate with them. Those within 0.3 eV can differ, since a flatter band nearby can outweigh that state.", "The rest of the states lies in shells that aren't named, such as most elements' outer s, or in no orbital, as between the atoms. Most metals' empty p shells aren't projected on, so their neighbours' counts and shares take in part of that weight.", "These states are calculated without spin–orbit coupling, which would split Br 4p and Rb 4p.", "The remaining notes are on the crystal's structure and ground state.", "The gap of a halide in r²SCAN+rVV10 is typically 25 to 35% too narrow, by our tests."], "structure": {"cell": {"a": 7.176, "c": 6.987}, "sites": [["Rb", "1a", 0, 0, 0], ["Na", "1d", "1/3", "2/3", 0.5], ["Ti", "1f", "2/3", "1/3", 0.5], ["Br", "6l", 0.3921, 0.0401, 0.711]], "relaxed_in": "r²SCAN+rVV10", "starting_structure": "a calculated one from the Alexandria database"}, "values": {"filled_shells": {"Rb 4p": {"electrons_per_atom": 6.0, "centre_eV": -9.08, "lower_mark_eV": -9.1, "upper_mark_eV": -9.0}, "Ti 3d": {"electrons_per_atom": 2.5, "centre_eV": null, "lower_mark_eV": null, "upper_mark_eV": -1.7}, "Br 4p": {"electrons_per_atom": 5.5, "centre_eV": -1.26, "lower_mark_eV": -2.5, "upper_mark_eV": -0.1}}, "shares_within_0.3_eV_of_the_valence_band_top_percent": {"Br 4p": 99, "the rest": 1}, "shares_within_0.3_eV_of_the_conduction_band_bottom_percent": {"Ti 3d": 82, "Br 4p": 16, "the rest": 2}, "shares_of_the_highest_filled_state_percent": {"Br 4p": 99}, "shares_of_the_lowest_empty_state_percent": {"Ti 3d": 84, "Br 4p": 12, "the rest": 4}}, "ground_state": {"method": "r²SCAN+rVV10", "program": "our DFT code", "energy_above_hull_meV_per_atom": 68, "magnetic_order": "none"}, "notes_on_the_results": {"notes": ["Part of Ti 3d lies far down, among the s bands, which pull its lower mark down to −5.7 eV, and can pull its centre too, which comes out at −2.22 eV, so neither is given as a value.", "The highest energy at which Rb 4p holds most of the states is −9.02 eV, and the next band begins 5.70 eV above that."]}, "run_times": {"this_property": ["Our DFT code, r²SCAN+rVV10 single point with density of states (9 atoms, 4×4×4 k-mesh, 648-point k-mesh for the density of states): 25 s on 16 vCPUs (Intel Xeon)."]}}